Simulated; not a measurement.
{"formula": "Ca2GeO4", "space_group": "Pnma", "property": "Seebeck coefficient against doping and temperature", "of": {"carriers": "electrons"}, "method": {"name": "Boltzmann equation at a constant relaxation time, on HSE06's bands with spin–orbit coupling, as our own script fitted them to its levels and r²SCAN's", "program": "The DFT code and BoltzTraP2 26.3.1", "known_error": "In our only tests with gaps over 1 eV in r²SCAN, on three oxides and TiCoSb, whose gaps reach 2.2 eV, it fell short of all 14 measured coefficients, typically by a third. Our checks add no k-points between the lines that a note describes, so a value can occasionally be off by several times what they show, above all where many bands cross near an edge, as in a supercell."}, "notes": ["Each mass is that of one parabolic band with as many electrons and the same conductivity or Seebeck coefficient.", "The values without an axis are for grains of all orientations side by side.", "While one sign of carrier conducts, the coefficient depends on how the relaxation time changes with energy, and not on its length. The second set of values has scattering in proportion to the density of states, which in doped crystals missed measurements by more, nearly always falling short, and sometimes had the wrong sign.", "The highest power factor is sought among the dopings of 10¹⁷ to 10²¹ per cm³ that give the coefficient the carriers' own sign, and leave the Fermi level within 0.5 eV of the gap.", "Doping only moves the Fermi level in the static crystal's bands, which is crude at 10²¹ per cm³. Phonon drag and polarons are left out, and whether the crystal can be so doped or so heated isn't calculated.", "The remaining notes are on the crystal's structure and ground state.", "The gap in r²SCAN is typically 20 to 30% too narrow, by our tests."], "caution": "The crystal's structure or ground state is in some doubt; see the notes after the results.", "structure": {"cell": {"a": 11.388, "b": 6.778, "c": 5.238}, "sites": [["Ca", "4a", 0, 0, 0], ["Ca", "4c", 0.2204, 0.25, 0.4922], ["Ge", "4c", 0.4039, 0.25, 0.9303], ["O", "4c", 0.0461, 0.25, 0.7124], ["O", "4c", 0.4072, 0.25, 0.2634], ["O", "8d", 0.1637, 0.5438, 0.2837]], "relaxed_in": "r²SCAN", "starting_structure": "a measured one from the Crystallography Open Database"}, "values": {"net_doping_per_cm3": [1e+18, 1e+19, 1e+20, 1e+21], "seebeck_coefficient_microvolt_per_K": {"300 K": [-393, -203, -64, null], "600 K": [-483, -288, -117, null], "900 K": [-537, -340, -158, null]}, "seebeck_coefficient_with_scattering_by_density_of_states_microvolt_per_K": {"300 K": [-347, -162, -40, null], "600 K": [-435, -242, -80, null], "900 K": [-487, -291, -115, null]}, "seebeck_coefficient_by_axis_microvolt_per_K": {"a": {"300 K": [null, null, -64, null], "600 K": [-483, -288, -117, null], "900 K": [-537, -340, -158, null]}, "b": {"300 K": [-393, -203, -64, null], "600 K": [-484, -289, -118, null], "900 K": [-539, -342, -160, null]}, "c": {"300 K": [-392, -203, -63, null], "600 K": [-482, -287, -116, null], "900 K": [-536, -339, -157, null]}}, "conductivity_over_relaxation_time_1e18_per_ohm_m_s": {"300 K": [0.06, 0.6, 5.7, null], "600 K": [0.059, 0.58, 5.6, null], "900 K": [0.057, 0.57, 5.5, null]}, "conductivity_over_relaxation_time_by_axis_1e18_per_ohm_m_s": {"a": {"300 K": [null, null, 5.6, null], "600 K": [0.057, 0.57, 5.5, null], "900 K": [0.055, 0.55, 5.3, null]}, "b": {"300 K": [0.061, 0.61, 5.8, null], "600 K": [0.059, 0.59, 5.7, null], "900 K": [0.058, 0.58, 5.6, null]}, "c": {"300 K": [0.061, 0.61, 5.7, null], "600 K": [0.059, 0.59, 5.6, null], "900 K": [0.057, 0.57, 5.5, null]}}, "fermi_level_above_the_conduction_band_bottom_eV": {"300 K": [-0.05, 0.02, 0.16, null], "600 K": [-0.16, -0.03, 0.15, null], "900 K": [-0.29, -0.11, 0.12, null]}, "conductivity_mass_in_electron_masses": {"300 K": [0.47, 0.47, 0.49, null], "600 K": [0.48, 0.48, 0.5, null], "900 K": [0.5, 0.5, 0.51, null]}, "seebeck_mass_in_electron_masses": {"300 K": [0.46, 0.46, 0.47, null], "600 K": [0.46, 0.46, 0.47, null], "900 K": [0.47, 0.47, 0.47, null]}, "highest_power_factor_over_relaxation_time_1e10_W_per_m_K2_s": {"300 K": 2.8, "600 K": 7.7, "900 K": 14}, "doping_at_that_power_factor_per_cm3": {"300 K": 3e+19, "600 K": 8e+19, "900 K": 1e+20}, "seebeck_coefficient_at_that_power_factor_microvolt_per_K": {"300 K": -129, "600 K": -134, "900 K": -135}, "gap_of_these_bands_eV": 5.46}, "ground_state": {"method": "r²SCAN", "program": "dft", "energy_above_hull_meV_per_atom": 0, "magnetic_order": "none"}, "notes_on_the_results": {"notes": ["The bands are r²SCAN's, corrected by a fit to HSE06's own levels at 38 k-points. Near the edges the fit misses a point that is left out of it by about 6 meV, on average.", "The bands have a gap of 5.46 eV, against a gap of 4.33 eV in r²SCAN with spin–orbit coupling.", "Within 0.3 eV of their bottom, the conduction bands have minima at Γ (one valley).", "The sums count the calculated bands' states within 1.2 eV of the band edges, with BoltzTraP2's limit on the Fermi function's argument (fd._FD_XMAX) set to 60. For the second set, our script finds the mean squared velocity at each energy in bins of 0.005 meV, on up to eight randomly shifted k-meshes.", "BoltzTraP2 interpolated the bands from 233 k-points that symmetry leaves distinct, and misses further points near the edges by about 1 meV. The crystal's lattice planes lie up to 11.4 Å apart, so each k-point near a band edge was put on a line of 12 across the zone, at right angles to those planes. As a check, the sums were repeated with lines of half as many, and with a Fourier series that is smoother from one line to the next, each time with other random shifts. That changes the given tables of Seebeck coefficients and conductivities by 5% or less, with a coefficient's size taken as at least 86 μV/K and at most 500. Any that it changes by over 5%, or doesn't give, is null, as is an axis's coefficient wherever its conductivity is. So is any mass or power factor that rests on one, or itself changes by over 10%, or whose best doping isn't settled.", "A Seebeck coefficient is also null where the Fermi level would lie over 0.5 eV beyond the gap, which wasn't calculated.", "The remaining notes are on the crystal's structure and ground state.", "Learned potentials relaxed some other structures of this formula and put them higher, and DFT didn't calculate them, so one may still be lower."]}, "run_times": {"this_property": ["r²SCAN+SOC single point with band energies, 10 runs (28 atoms, 24 k-points): from 22 s (bands at 4 k-points) to 7.2 min (bands at 48 k-points) on 16 vCPUs, summing to 14 min.", "Gaussian-process model of a hybrid's correction to the bands, 3 runs: 2 s each on 4 vCPUs (AMD EPYC), summing to 6 s.", "HSE06+SOC single point with band energies, 5 runs (28 atoms, 18 k-points, bands at 6 k-points, light settings): 2.2 to 2.9 min each on 32 vCPUs (AMD EPYC), summing to 13 min.", "BoltzTraP2, band interpolation and Boltzmann transport, 3 runs (28 atoms, 28 bands): from 18 s (233 irreducible k-points) to 24 s (162 irreducible k-points) on 4 vCPUs (AMD EPYC), summing to 63 s.", "BoltzTraP2, band interpolation and search for valleys (28 atoms, 28 bands, 95 irreducible k-points): 3 s on 4 vCPUs (AMD EPYC).", "Together these used 11 vCPU-hours."]}}